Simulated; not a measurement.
{"formula": "ZrCoBi", "space_group": "F-43m", "property": "surface energy and band edges", "of": {"face": "(1 0 0)", "terminations": ["Co, with ZrBi at 1.55 Å beneath it as cut", "ZrBi, with Co at 1.55 Å beneath it as cut"]}, "method": {"name": "r²SCAN on a slab", "program": "dft"}, "notes": ["The cut breaks 10.5 Co–Bi (2.68 Å), 10.5 Zr–Bi (3.09 Å) and 10.5 Zr–Co (2.68 Å) bonds per nm², for the two new faces together.", "The slab's two sides differ, so its energy and stress are their means, and any pair of numbers is in the order of the terminations.", "The slab is bare and stoichiometric. A learned potential (PET-OMat) chose its cut.", "The values leave out spin–orbit coupling."], "caution": "Some of these results are doubtful; see the notes after them.", "values": {"mean_surface_energy_J_per_m2": null, "ionisation_energy_eV": null, "electron_affinity_eV": null}, "structure": {"cell": {"a": 6.184}, "sites": [["Zr", "4a", 0, 0, 0], ["Co", "4c", 0.25, 0.25, 0.25], ["Bi", "4b", 0.5, 0.5, 0.5]], "relaxed_in": "r²SCAN", "starting_structure": "a calculated one from the Materials Project", "slab": {"atoms": 21, "thickness_A": 21.6, "surface_cell": {"a": 4.37, "b": 4.37, "gamma": 90.0}}}, "ground_state": {"method": "r²SCAN", "program": "dft", "energy_above_hull_meV_per_atom": 0, "magnetic_order": "none"}, "notes_on_the_results": {"notes": ["As cut, the slab has an electric field inside, from a polar cut or from charge that passes between its sides, and it wasn't relaxed. Another termination of this face needn't have one. Such a field tilts a slab's levels, and makes its energy depend on its thickness. So its figures are unreliable, and none is given as a value.", "The remaining notes are on the crystal's structure and ground state.", "Spin–orbit coupling narrows the gap in r²SCAN little, if at all. In our tests on such compounds of Pb, Bi or Po, that gap was typically 20 to 30% narrower than HSE06's, which may itself be too wide."], "on_the_method": {"known_error": "None applies, since it gives no value."}}, "run_times": {"this_property": ["The learned potential PET-OMat, first guess at the structure, which DFT may not use (3 atoms): 7 s on 4 vCPUs (Intel Xeon).", "The learned potential PET-OMat, screening and relaxations of candidate slabs, 3 runs (at most 128 atoms): from 24 s (1 face) to 59 s (7 faces) on 16 vCPUs, summing to 1.9 min.", "r²SCAN relaxation in a fixed cell, 7 runs (cell with vacuum): from 15 s (12 atoms, 81 k-points, 4 steps) to 54 s (42 atoms, 36 k-points, 2 steps) on 16 vCPUs (AMD EPYC), summing to 3.5 min.", "r²SCAN relaxation in a fixed cell (12 atoms, 16 k-points, cell with vacuum, 4 steps): 20 s on 4 vCPUs (AMD EPYC).", "r²SCAN single point, 13 runs: from 6 s (3 atoms, 175 k-points) to 78 s (21 atoms, 35 k-points, cell with vacuum) on 4 vCPUs (AMD EPYC), summing to 7.6 min.", "r²SCAN single point, 6 runs (cell with vacuum): from 24 s (18 atoms, 169 k-points) to 77 s (42 atoms, 81 k-points) on 16 vCPUs (AMD EPYC), summing to 4.0 min.", "r²SCAN single point with band energies, 2 runs (cell with vacuum): 56 s (30 atoms, 35 k-points, bands at 26 k-points) and 99 s (42 atoms, 81 k-points, bands at 16 k-points) on 16 vCPUs (AMD EPYC).", "r²SCAN single point with band energies, 2 runs (3 atoms, bands at 1 k-point): 5 s (6×6×6 k-mesh) and 5 s (5×5×5 k-mesh) on 4 vCPUs (AMD EPYC).", "HSE06 single point with band energies (3 atoms, 6×6×6 k-mesh, bands at 2 k-points): 7 s on 16 vCPUs (AMD EPYC).", "HSE06 single point, 3 runs (cell with vacuum): from 2.8 min (12 atoms, 25 k-points) to 42 min (30 atoms, 16 k-points) on 16 vCPUs (AMD EPYC), summing to 51 min.", "Together these used 17 vCPU-hours.", "These runs were for 4 cuts of its faces together."]}}